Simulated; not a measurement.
{"material": "Al₀.₁₈₇₅Ga₀.₈₁₂₅N/Al₀.₇₅Ga₀.₂₅N on GaN(0001)", "family": "junctions of wurtzite nitrides and oxides", "design": {"substrate": "GaN", "face": "0001", "first": "Al0.1875Ga0.8125N", "second": "Al0.75Ga0.25N"}, "junction": "Al₀.₁₈₇₅Ga₀.₈₁₂₅N/Al₀.₇₅Ga₀.₂₅N on GaN(0001)", "substrate": "GaN", "face": "0001", "method": "VASP. Each layer is strained to the substrate's lattice and relaxed in r²SCAN+rVV10. Its band edges are HSE06's, plus the shift that spin–orbit coupling gives the valence edge in r²SCAN. A superlattice of the two, relaxed in r²SCAN, lines them up. An alloy's conduction edge is the centre of its lowest unfolded valley.", "check_against_measurements": {"summary": "Against ten measured wurtzite junctions, all with GaN or ZnO as one side, changes in the barrier for holes were worse than predicting none. That comes from ScAlN on GaN, which missed a second-hand value (Jin et al., 2020, as quoted by Lonergan et al., 2026) by 0.79 eV. Our DFT code gives the same barrier within 0.01, and the cause is unchecked. Scandium was left out of these rules after that was seen. The other nine missed by 0.07 on average, where their measured barriers average only 0.11 and none is over 0.25, so they miss the bar too. Of four barriers for electrons, two came out at about half the measured value, and one at over twice it. Larger barriers are unchecked, and the gaps weren't scored.", "properties": {"barrier for electrons": {"bar": "missed, with only four measured junctions against the six needed, which were 0.18 eV off on barriers that average 0.33", "least_change_taken_as_resolved": "0.35 eV"}, "barrier for holes": {"bar": "missed, with an error in a change of 0.25 eV, or 0.09 without one junction with scandium, where predicting no change has 0.17 and the bar is half of that", "least_change_taken_as_resolved": "0.35 eV"}}, "failed": {"barrier for holes, counting one junction with scandium, which was then left out of the family": "an error in a change of 0.25 eV, against a bar of 0.09 and 0.17 for predicting no change"}}, "limits": "The atoms are at rest and the interfaces abrupt. Each layer is taken as coherent and uniform, whether or not it could be grown so. This method's gaps are mostly too small, by up to about 0.3 eV in cubic III–V compounds, 0.5 in cubic II–VI ones and 0.9 in ZnO, so it can close a narrow gap that is really open. On this polar face the layers' polarisation gives them fields. The barriers are the steps at the interfaces, without those. An alloy's small cell can split its top valence bands without any strain, which lifts its valence edge. The small cell also mixes the valleys, so the conduction edge can lie 0.3 eV above the cell's lowest level, and is then uncertain by about 0.1. The line-up is the mean over two cuts of the alloy's cell, of which the first is shown.", "definition": "A barrier is the step in energy that a carrier meets in passing from the first layer into the second, as the mean of the superlattice's two interfaces. For electrons it is the second layer's conduction edge less the first's, and for holes the first layer's valence edge less the second's.", "barriers_eV": {"HSE06": {"electrons": 0.694, "holes": 0.275}, "HSE06 with spin–orbit coupling": {"electrons": 0.694, "holes": 0.278}}, "alignment_as_calculated": "of type I, with both carriers in the first layer, though its smaller barrier is near enough to zero for the method's error to change the type", "fields_along_0001_in_the_superlattices_layers_MV_per_cm": [-3.1, 3.0], "first_layer": {"material": "Al0.1875Ga0.8125N", "cell": "one special quasirandom structure of 32 atoms", "unstrained_a_by_Vegards_law_A": 3.167, "mean_strain_in_plane_percent": 0.47, "strain_along_growth_axis_percent": -0.15, "mean_tensile_stress_in_plane_GPa": 2.3, "mean_bond_lengths_A": {"Al–N": 1.901, "Ga–N": 1.951}, "band_gap_eV": {"HSE06": 3.575, "HSE06 with spin–orbit coupling": 3.572}, "HSE06_valleys_above_conduction_edge_eV": {"Γ": [0.0], "U": [1.95, 1.97, 1.95], "K": [2.77], "M": [2.78, 2.81, 2.78]}, "r2SCAN_splitting_of_top_two_valence_bands_by_strain_and_the_cells_low_symmetry_eV": 0.005, "structure_before_relaxing": {"cell_A": [[6.364, 0.0, 0.0], [-3.182, 5.511, 0.0], [0.0, 0.0, 10.255]], "symbols": ["Al", "N", "Ga", "N", "Ga", "N", "Ga", "N", "Ga", "N", "Ga", "N", "Ga", "N", "Ga", "N", "Al", "N", "Ga", "N", "Ga", "N", "Ga", "N", "Ga", "N", "Al", "N", "Ga", "N", "Ga", "N"], "positions_A": [[0.0, 1.837, 1.282], [0.0, 1.837, 3.205], [1.591, 0.919, 3.846], [1.591, 0.919, 0.641], [0.0, 1.837, 6.409], [0.0, 1.837, 8.332], [1.591, 0.919, 8.973], [1.591, 0.919, 5.768], [-1.591, 4.593, 1.282], [-1.591, 4.593, 3.205], [0.0, 3.674, 3.846], [0.0, 3.674, 0.641], [-1.591, 4.593, 6.409], [-1.591, 4.593, 8.332], [0.0, 3.674, 8.973], [0.0, 3.674, 5.768], [3.182, 1.837, 1.282], [3.182, 1.837, 3.205], [4.773, 0.919, 3.846], [4.773, 0.919, 0.641], [3.182, 1.837, 6.409], [3.182, 1.837, 8.332], [4.773, 0.919, 8.973], [4.773, 0.919, 5.768], [1.591, 4.593, 1.282], [1.591, 4.593, 3.205], [3.182, 3.674, 3.846], [3.182, 3.674, 0.641], [1.591, 4.593, 6.409], [1.591, 4.593, 8.332], [3.182, 3.674, 8.973], [3.182, 3.674, 5.768]]}, "structure_after_relaxing": {"cell_A": [[6.364, 0.0, 0.0], [-3.182, 5.511, 0.0], [0.0, 0.0, 10.269]], "symbols": ["Al", "N", "Ga", "N", "Ga", "N", "Ga", "N", "Ga", "N", "Ga", "N", "Ga", "N", "Ga", "N", "Al", "N", "Ga", "N", "Ga", "N", "Ga", "N", "Ga", "N", "Al", "N", "Ga", "N", "Ga", "N"], "positions_A": [[-0.0, 1.835, 1.272], [-0.0, 1.837, 3.161], [1.592, 0.925, 3.822], [1.594, 0.958, 0.695], [0.0, 1.835, 6.41], [-0.0, 1.834, 8.36], [1.593, 0.921, 8.998], [1.591, 0.921, 5.773], [-1.593, 4.591, 1.283], [-1.626, 4.573, 3.236], [-0.0, 3.668, 3.833], [0.0, 3.636, 0.672], [-1.598, 4.591, 6.399], [-1.593, 4.596, 8.357], [-0.0, 3.674, 8.986], [0.0, 3.672, 5.783], [3.182, 1.838, 1.283], [3.182, 1.879, 3.182], [4.772, 0.925, 3.822], [4.77, 0.958, 0.695], [3.182, 1.842, 6.401], [3.182, 1.837, 8.351], [4.771, 0.921, 8.998], [4.773, 0.921, 5.773], [1.593, 4.591, 1.283], [1.626, 4.573, 3.236], [3.182, 3.668, 3.828], [3.182, 3.633, 0.667], [1.598, 4.591, 6.399], [1.593, 4.596, 8.357], [3.182, 3.672, 8.988], [3.182, 3.671, 5.726]]}}, "second_layer": {"material": "Al0.75Ga0.25N", "cell": "one special quasirandom structure of 32 atoms", "unstrained_a_by_Vegards_law_A": 3.122, "mean_strain_in_plane_percent": 1.92, "strain_along_growth_axis_percent": -0.91, "mean_tensile_stress_in_plane_GPa": 8.8, "mean_bond_lengths_A": {"Al–N": 1.91, "Ga–N": 1.961}, "band_gap_eV": {"HSE06": 4.545, "HSE06 with spin–orbit coupling": 4.544}, "HSE06_valleys_above_conduction_edge_eV": {"Γ": [0.0], "U": [1.35, 1.35, 1.35], "K": [1.8], "M": [1.9, 1.92, 1.9]}, "r2SCAN_splitting_of_top_two_valence_bands_by_strain_and_the_cells_low_symmetry_eV": 0.31, "structure_before_relaxing": {"cell_A": [[6.364, 0.0, 0.0], [-3.182, 5.511, 0.0], [0.0, 0.0, 9.932]], "symbols": ["Al", "N", "Al", "N", "Al", "N", "Ga", "N", "Al", "N", "Ga", "N", "Al", "N", "Al", "N", "Al", "N", "Al", "N", "Al", "N", "Ga", "N", "Al", "N", "Al", "N", "Ga", "N", "Al", "N"], "positions_A": [[0.0, 1.837, 1.241], [0.0, 1.837, 3.104], [1.591, 0.919, 3.724], [1.591, 0.919, 0.621], [0.0, 1.837, 6.207], [0.0, 1.837, 8.07], [1.591, 0.919, 8.69], [1.591, 0.919, 5.587], [-1.591, 4.593, 1.241], [-1.591, 4.593, 3.104], [0.0, 3.674, 3.724], [0.0, 3.674, 0.621], [-1.591, 4.593, 6.207], [-1.591, 4.593, 8.07], [0.0, 3.674, 8.69], [0.0, 3.674, 5.587], [3.182, 1.837, 1.241], [3.182, 1.837, 3.104], [4.773, 0.919, 3.724], [4.773, 0.919, 0.621], [3.182, 1.837, 6.207], [3.182, 1.837, 8.07], [4.773, 0.919, 8.69], [4.773, 0.919, 5.587], [1.591, 4.593, 1.241], [1.591, 4.593, 3.104], [3.182, 3.674, 3.724], [3.182, 3.674, 0.621], [1.591, 4.593, 6.207], [1.591, 4.593, 8.07], [3.182, 3.674, 8.69], [3.182, 3.674, 5.587]]}, "structure_after_relaxing": {"cell_A": [[6.364, 0.0, 0.0], [-3.182, 5.511, 0.0], [0.0, 0.0, 9.955]], "symbols": ["Al", "N", "Al", "N", "Al", "N", "Ga", "N", "Al", "N", "Ga", "N", "Al", "N", "Al", "N", "Al", "N", "Al", "N", "Al", "N", "Ga", "N", "Al", "N", "Al", "N", "Ga", "N", "Al", "N"], "positions_A": [[0.001, 1.839, 1.231], [0.003, 1.797, 3.124], [1.591, 0.916, 3.706], [1.594, 0.921, 0.696], [0.0, 1.833, 6.184], [-0.001, 1.875, 8.082], [1.593, 0.921, 8.687], [1.591, 0.914, 5.62], [-1.593, 4.59, 1.22], [-1.627, 4.614, 3.115], [-0.002, 3.675, 3.7], [-0.003, 3.672, 0.652], [-1.596, 4.593, 6.197], [-1.594, 4.553, 8.104], [-0.006, 3.672, 8.695], [-0.035, 3.657, 5.651], [3.18, 1.842, 1.242], [3.179, 1.838, 3.145], [4.773, 0.919, 3.694], [4.77, 0.923, 0.706], [3.183, 1.839, 6.17], [3.182, 1.88, 8.071], [4.77, 0.928, 8.699], [4.774, 0.955, 5.598], [1.593, 4.588, 1.216], [1.626, 4.609, 3.118], [3.184, 3.674, 3.698], [3.185, 3.668, 0.65], [1.598, 4.593, 6.197], [1.593, 4.555, 8.16], [3.187, 3.671, 8.699], [3.219, 3.657, 5.595]]}}, "superlattice_before_relaxing": {"cell_A": [[6.364, 0.0, 0.0], [-3.182, 5.511, 0.0], [0.0, 0.0, 30.335]], "symbols": ["Al", "N", "Ga", "N", "Ga", "N", "Ga", "N", "Ga", "N", "Ga", "N", "Ga", "N", "Ga", "N", "Al", "N", "Ga", "N", "Ga", "N", "Ga", "N", "Ga", "N", "Al", "N", "Ga", "N", "Ga", "N", "Al", "N", "Ga", "N", "Ga", "N", "Ga", "N", "Al", "N", "Ga", "N", "Ga", "N", "Al", "N", "Al", "N", "Al", "N", "Al", "N", "Ga", "N", "Al", "N", "Ga", "N", "Al", "N", "Al", "N", "Al", "N", "Al", "N", "Al", "N", "Ga", "N", "Al", "N", "Al", "N", "Ga", "N", "Al", "N", "Al", "N", "Al", "N", "Al", "N", "Ga", "N", "Al", "N", "Al", "N", "Al", "N", "Al", "N"], "positions_A": [[-0.0, 1.835, 1.272], [-0.0, 1.837, 3.161], [1.592, 0.925, 3.822], [1.594, 0.958, 0.695], [0.0, 1.835, 6.41], [-0.0, 1.834, 8.36], [1.593, 0.921, 8.998], [1.591, 0.921, 5.773], [-1.593, 4.591, 1.283], [-1.626, 4.573, 3.236], [-0.0, 3.668, 3.833], [0.0, 3.636, 0.672], [-1.598, 4.591, 6.399], [-1.593, 4.596, 8.357], [-0.0, 3.674, 8.986], [-0.0, 3.672, 5.783], [3.182, 1.838, 1.283], [3.182, 1.879, 3.182], [4.772, 0.925, 3.822], [4.77, 0.958, 0.695], [3.182, 1.842, 6.401], [3.182, 1.837, 8.351], [4.771, 0.921, 8.998], [4.773, 0.921, 5.773], [1.593, 4.591, 1.283], [1.626, 4.573, 3.236], [3.182, 3.668, 3.828], [3.182, 3.633, 0.667], [1.598, 4.591, 6.399], [1.593, 4.596, 8.357], [3.182, 3.672, 8.988], [3.182, 3.671, 5.726], [-0.0, 1.835, 11.54], [-0.0, 1.837, 13.43], [1.592, 0.925, 14.09], [1.594, 0.958, 10.963], [-1.593, 4.591, 11.552], [-1.626, 4.573, 13.505], [-0.0, 3.668, 14.102], [0.0, 3.636, 10.941], [3.182, 1.838, 11.552], [3.182, 1.879, 13.45], [4.772, 0.925, 14.09], [4.77, 0.958, 10.963], [1.593, 4.591, 11.552], [1.626, 4.573, 13.505], [3.182, 3.668, 14.097], [3.182, 3.633, 10.936], [0.001, 1.839, 16.634], [0.003, 1.797, 18.528], [1.591, 0.916, 19.109], [1.594, 0.921, 16.099], [0.0, 1.833, 21.587], [-0.001, 1.875, 23.485], [1.593, 0.921, 24.09], [1.591, 0.914, 21.023], [-1.593, 4.59, 16.623], [-1.627, 4.614, 18.518], [-0.002, 3.675, 19.103], [-0.003, 3.672, 16.055], [-1.596, 4.593, 21.6], [-1.594, 4.553, 23.507], [-0.006, 3.672, 24.098], [-0.035, 3.657, 21.054], [3.18, 1.842, 16.645], [3.179, 1.838, 18.548], [4.773, 0.919, 19.097], [4.77, 0.923, 16.109], [3.183, 1.839, 21.573], [3.182, 1.88, 23.474], [4.77, 0.928, 24.102], [4.774, 0.955, 21.001], [1.593, 4.588, 16.619], [1.626, 4.609, 18.521], [3.184, 3.674, 19.101], [3.185, 3.668, 16.053], [1.598, 4.593, 21.6], [1.593, 4.555, 23.563], [3.187, 3.671, 24.102], [3.219, 3.657, 20.998], [0.001, 1.839, 26.589], [0.003, 1.797, 28.482], [1.591, 0.916, 29.064], [1.594, 0.921, 26.054], [-1.593, 4.59, 26.578], [-1.627, 4.614, 28.473], [-0.002, 3.675, 29.058], [-0.003, 3.672, 26.01], [3.18, 1.842, 26.6], [3.179, 1.838, 28.503], [4.773, 0.919, 29.052], [4.77, 0.923, 26.064], [1.593, 4.588, 26.574], [1.626, 4.609, 28.475], [3.184, 3.674, 29.056], [3.185, 3.668, 26.008]]}, "superlattice_after_relaxing": {"cell_A": [[6.364, 0.0, 0.0], [-3.182, 5.511, 0.0], [0.0, 0.0, 30.335]], "symbols": ["Al", "N", "Ga", "N", "Ga", "N", "Ga", "N", "Ga", "N", "Ga", "N", "Ga", "N", "Ga", "N", "Al", "N", "Ga", "N", "Ga", "N", "Ga", "N", "Ga", "N", "Al", "N", "Ga", "N", "Ga", "N", "Al", "N", "Ga", "N", "Ga", "N", "Ga", "N", "Al", "N", "Ga", "N", "Ga", "N", "Al", "N", "Al", "N", "Al", "N", "Al", "N", "Ga", "N", "Al", "N", "Ga", "N", "Al", "N", "Al", "N", "Al", "N", "Al", "N", "Al", "N", "Ga", "N", "Al", "N", "Al", "N", "Ga", "N", "Al", "N", "Al", "N", "Al", "N", "Al", "N", "Ga", "N", "Al", "N", "Al", "N", "Al", "N", "Al", "N"], "positions_A": [[-0.0, 1.827, 1.255], [-0.0, 1.832, 3.152], [1.593, 0.925, 3.808], [1.592, 0.957, 0.658], [-0.0, 1.834, 6.403], [-0.0, 1.834, 8.365], [1.593, 0.92, 8.997], [1.591, 0.92, 5.771], [-1.601, 4.595, 1.271], [-1.629, 4.573, 3.232], [-0.0, 3.666, 3.813], [-0.0, 3.637, 0.699], [-1.597, 4.59, 6.39], [-1.593, 4.595, 8.36], [-0.0, 3.674, 8.987], [-0.0, 3.67, 5.777], [3.182, 1.838, 1.252], [3.182, 1.878, 3.165], [4.77, 0.925, 3.809], [4.771, 0.957, 0.656], [3.182, 1.841, 6.395], [3.182, 1.837, 8.356], [4.771, 0.92, 8.997], [4.772, 0.92, 5.771], [1.601, 4.595, 1.272], [1.628, 4.573, 3.232], [3.182, 3.665, 3.817], [3.181, 3.634, 0.633], [1.597, 4.59, 6.39], [1.593, 4.595, 8.36], [3.182, 3.672, 8.988], [3.182, 3.669, 5.724], [-0.0, 1.835, 11.544], [-0.0, 1.837, 13.442], [1.593, 0.926, 14.099], [1.593, 0.957, 10.974], [-1.594, 4.591, 11.56], [-1.626, 4.572, 13.523], [0.0, 3.667, 14.115], [0.0, 3.637, 10.953], [3.182, 1.838, 11.554], [3.182, 1.879, 13.46], [4.771, 0.926, 14.1], [4.771, 0.957, 10.973], [1.594, 4.591, 11.56], [1.627, 4.572, 13.523], [3.182, 3.665, 14.111], [3.182, 3.633, 10.947], [0.001, 1.832, 16.627], [0.002, 1.793, 18.516], [1.592, 0.916, 19.105], [1.593, 0.923, 16.064], [0.001, 1.834, 21.59], [0.0, 1.878, 23.486], [1.593, 0.921, 24.103], [1.592, 0.915, 21.016], [-1.599, 4.593, 16.607], [-1.63, 4.616, 18.501], [-0.003, 3.676, 19.095], [0.0, 3.67, 16.08], [-1.596, 4.593, 21.601], [-1.594, 4.554, 23.507], [-0.007, 3.673, 24.112], [-0.035, 3.658, 21.046], [3.181, 1.841, 16.623], [3.18, 1.838, 18.527], [4.773, 0.92, 19.097], [4.772, 0.923, 16.068], [3.182, 1.84, 21.579], [3.181, 1.881, 23.476], [4.771, 0.929, 24.112], [4.773, 0.956, 20.998], [1.599, 4.592, 16.611], [1.63, 4.613, 18.509], [3.185, 3.674, 19.096], [3.182, 3.667, 16.018], [1.598, 4.592, 21.607], [1.593, 4.554, 23.566], [3.188, 3.672, 24.113], [3.219, 3.657, 20.991], [0.0, 1.84, 26.608], [0.0, 1.797, 28.498], [1.592, 0.922, 29.086], [1.593, 0.921, 26.063], [-1.593, 4.591, 26.6], [-1.627, 4.614, 28.495], [0.0, 3.675, 29.088], [-0.003, 3.673, 26.021], [3.182, 1.842, 26.614], [3.181, 1.838, 28.512], [4.771, 0.921, 29.083], [4.771, 0.924, 26.069], [1.593, 4.59, 26.593], [1.626, 4.614, 28.491], [3.181, 3.672, 29.077], [3.185, 3.67, 26.016]]}, "run_times": ["r²SCAN+rVV10 relaxation of a strained layer in VASP, 2 runs (32 atoms): 1,405 to 2,095 s each on 16 vCPUs (AMD EPYC, Intel Xeon).", "r²SCAN and HSE06 levels of a strained layer in VASP, 2 runs (32 atoms): 1,510 to 1,889 s each on 16 vCPUs (AMD EPYC).", "r²SCAN levels of a strained layer, without and with spin–orbit coupling, in VASP, 2 runs (32 atoms): 894 to 968 s each on 16 vCPUs (AMD EPYC, Intel Xeon).", "r²SCAN relaxation of the superlattice in VASP, 2 runs (96 atoms): 852 to 1,175 s each on 60 vCPUs (Intel Xeon)."]}